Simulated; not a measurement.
{"formula": "Fe5Pd2Pt5", "space_group": "C2/m", "property": "orbital make-up of the electronic states", "method": {"name": "r²SCAN, with Löwdin's projections of the states", "program": "our DFT code", "known_error": "In our tests on 61 crystals, our DFT code and VASP agreed within 0.05 eV on a centre and 1 point on a share nine times in ten, but another choice of orbitals often changes a share by 10 to 60% of itself, and typically moves a centre by 0.1 eV, or by 0.3 for an early metal's d and 0.7 for a metal's p."}, "notes": ["Our DFT code projects the states on free atoms' orbitals, made orthogonal by Löwdin's method, and our own script averages over energy, so counts and shares are approximate.", "A shell's centre is the mean energy of the middle 80% of its filled states, over all its element's atoms, and its marks are the means around their 10% and 90% points. Its count includes its share of the bonds, so a formally empty shell has one too.", "Energies are from the Fermi level, and states are counted down to −12 eV. A shell may have gaps between its marks, so its centre is a mean and needn't be a level. Weight in a distant band can pull a mark far out, and the centre too.", "Densities of states are of both spins, and are converged to about 5%, except beside narrow peaks and in dips. Those at the Fermi level are averaged over about 0.1 eV, so beside a steep edge they take in its tail.", "The rest of the states lies in shells that aren't named, such as most elements' outer s, or in no orbital, as between the atoms. Most metals' empty p shells aren't projected on, so their neighbours' counts and shares take in part of that weight.", "These states are calculated without spin–orbit coupling, which would split Pt 5d.", "The remaining notes are on the crystal's structure and ground state.", "r²SCAN puts the magnetic metals Cr, Fe and Co too low in energy beside many of their compounds, so one that has been made can seem unstable, most of all where that element is among its competing phases.", "r²SCAN can give a metal moments that are too large, or that the real one lacks, and can choose the wrong order."], "caution": "The crystal's structure or ground state is in some doubt; see the notes after the results.", "values": {"filled_shells": {"Fe 3d": {"electrons_per_atom": 6.5, "centre_eV": -3.47, "lower_mark_eV": -5.6, "upper_mark_eV": -1.0}, "Pd 4d": {"electrons_per_atom": 9.3, "centre_eV": -2.9, "lower_mark_eV": -5.3, "upper_mark_eV": -1.0}, "Pt 5d": {"electrons_per_atom": 9.0, "centre_eV": -3.63, "lower_mark_eV": -5.9, "upper_mark_eV": -1.2}}, "states_at_the_fermi_level_per_eV_per_atom": 0.57, "mean_states_per_eV_per_atom_in_ranges_from_the_fermi_level": {"−1.5 to 0 eV": 0.98, "−0.3 to 0 eV": 0.57, "0 to 0.3 eV": 0.61, "0 to 1.5 eV": 0.8}, "shares_at_the_fermi_level_percent": {"Fe 3d": 43, "Pt 5d": 26, "Pd 4d": 11, "the rest": 20}, "states_at_the_fermi_level_per_eV_per_atom_of_its_element": {"Fe 3d": 0.59, "Pd 4d": 0.39, "Pt 5d": 0.35}}, "structure": {"cell": {"a": 13.655, "b": 2.772, "c": 10.663, "beta": 122.55}, "sites": [["Fe", "2a", 0, 0, 0], ["Fe", "4i", 0.1607, 0, 0.4827], ["Fe", "4i", 0.2842, 0, 0.2795], ["Pd", "4i", 0.0711, 0, 0.7607], ["Pt", "2d", 0, 0.5, 0.5], ["Pt", "4i", 0.3245, 0, 0.9668], ["Pt", "4i", 0.3846, 0, 0.7481]], "relaxed_in": "r²SCAN", "starting_structure": "a calculated one from the Alexandria database"}, "ground_state": {"method": "r²SCAN", "program": "our DFT code", "energy_above_hull_meV_per_atom": 66, "magnetic_order": "ferromagnetic"}, "notes_on_the_results": {"notes": ["Within 1.5 eV of the Fermi level the density of states, per eV and atom and averaged over about 0.1 eV, is highest (1.40) at −1.30 eV. Within 1.5 eV of the Fermi level it is lowest (0.57) at −0.25 eV.", "The remaining notes are on the crystal's structure and ground state.", "The crystal's relaxation moved far from the starting structure."]}, "run_times": {"this_property": ["Our DFT code, r²SCAN single point with density of states (12 atoms, 13×13×13 k-mesh, 24×24×24 k-mesh for the density of states, spin-polarised): 19 min on 16 vCPUs (Intel Xeon)."]}}